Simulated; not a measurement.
{"material": "amorphous La₀.₉Sc₀.₁O₁.₅ on Si", "family": "amorphous insulators on silicon, germanium and other cubic channels", "design": {"channel": "Si", "host": "La", "guest": "Sc", "share": 0.1, "nitrogen": 0}, "what": "one periodic stack of amorphous La₀.₉Sc₀.₁O₁.₅ and Si(001), with two interfaces", "formula": "La36Sc4O76Si88", "method": "A stack is periodic, with two abrupt interfaces on Si(001), and has no native oxide, interlayer, hydrogen or fixed charge. The insulator has just enough extra anions to take the electrons of the faces' cut bonds. The insulator was melted and quenched between the faces by the learned potential PET-MAD, with every mass set to 25 u, under restraints that keep the channel whole, its back bonds free of anions, the anions apart and the film unpolarised. Then r²SCAN relaxed it for up to about eight steps at one k-point, with the channel's inner planes held, and lined up the two sides by the potentials at their atoms. The insulator's edges are medians over 6 cells of the glass alone, which PET-MAD quenched and r²SCAN relaxed. They are from PBE0 with 1/ε∞ of exact exchange, in one snapshot of PET-MAD's zero-point and 300 K vibrations. The channel's edges are HSE06's at r²SCAN's lattice, with the valence edge raised as spin–orbit coupling raises r²SCAN's. The code is our DFT code, but for the channel's lattice and spin–orbit shift and the glass's ε∞, which are VASP's.", "check_against_measurements": {"summary": "This method failed its check, against internal photoemission from one group on 12 channels and photoemission from seven groups on silicon. Between channels, a change in the insulator's conduction edge over the channel's valence edge was 0.68 eV off (root mean square), where 0.5 was allowed and predicting no change gives 0.70. A change of insulator was 0.69 eV off for electrons, against 0.64, and 0.87 for holes, against 0.92. Without silica, both were about twice as far off as predicting no change. Against internal photoemission, the conduction edges of insulators other than silica lay 0.5 eV too low on silicon, on average, and 0.5 eV too high on germanium. Barriers for holes were 0.7 eV too high on average, and Al₂O₃'s and HfO₂'s on silicon 0.9 to 2.3 eV too high. Nine of the alloy channels weren't compared, SiGe among them. The channel's gap, which the barrier for electrons subtracts, is unchecked, as are the density, the permittivity and the bonds.", "properties": {}}, "caveats": ["The potential feels no long-range field, and it sets where the ions near the interface end up, and so the interface's dipole. Melting eight pairs again in r²SCAN moved their mean barriers by up to 0.7 eV, and the standard errors leave that out.", "A stack has a gap if r²SCAN gives it over 0.3 eV at its one k-point. The others are averaged in, and the mean is unsound if they are the majority.", "By our own rule, a cell is partly crystallised if its cations' strongest Bragg peak is over half a perfect crystal's. Glassy ones have 0.15 to 0.4 of it, and some lie between.", "The hybrid's gaps of these glasses can miss those of real films by about 2 eV either way. Silica's is 9.9 eV against a measured 8.9 (Afanas'ev and Stesmans, 2000)."], "against_photoemission": "This very pair wasn't compared. In the check's LaScO₃ on Si, the insulator's conduction edge over the channel's valence edge is 0.18 eV below one group's measured value, and the barrier for holes is within 0.1 eV of what follows from that group's gap of the insulator. This design may miss by another amount.", "this_stack": {"electron_barrier_ev": 1.653, "hole_barrier_ev": 2.221, "r2scan_gap_at_one_k_point_ev": 1.244}, "mean_of_all_stacks": {"electron_barrier_ev": 1.607, "hole_barrier_ev": 2.267, "percent_with_a_gap": 100.0}, "partly_crystallised": false, "strongest_bragg_peak_of_the_cations": 0.224, "mean_atom_of_the_channel_faces": {"bonds_to_insulator_anions": 2.0, "bonds_to_insulator_cations": 0.0, "bonds_along_the_face": 0.0, "share_with_under_four_bonds": 0.0}, "largest_force_left_ev_angstrom": 0.085, "quench_ps": 14.4, "structure_from_learned_potential": {"lattice_angstrom": [[10.88, 0.0, 0.0], [0.0, 10.88, 0.0], [0.0, 0.0, 31.609]], "sites_fractional": [["Si", 0.0037, 0.9813, 0.4214], ["Si", 0.2645, 0.2716, 0.4359], ["Si", 0.9801, 0.4836, 0.4341], ["Si", 0.2745, 0.7641, 0.4269], ["Si", 0.4814, 0.9831, 0.4323], ["Si", 0.7849, 0.2632, 0.434], ["Si", 0.4847, 0.4795, 0.4281], ["Si", 0.7767, 0.7849, 0.4265], ["Si", 0.1267, 0.3795, 0.3906], ["Si", 0.3715, 0.1277, 0.3913], ["Si", 0.1349, 0.865, 0.3814], ["Si", 0.3804, 0.6217, 0.3856], ["Si", 0.6317, 0.3659, 0.3899], ["Si", 0.8859, 0.1304, 0.3868], ["Si", 0.6254, 0.8843, 0.3871], ["Si", 0.874, 0.6237, 0.3889], ["Si", 0.007, 0.2559, 0.3444], ["Si", 0.2543, 0.0045, 0.3438], ["Si", 0.9986, 0.7434, 0.3431], ["Si", 0.2483, 0.5006, 0.3445], ["Si", 0.5005, 0.247, 0.346], ["Si", 0.753, 0.0067, 0.3445], ["Si", 0.5047, 0.752, 0.3442], ["Si", 0.748, 0.4992, 0.3455], ["Si", 0.125, 0.125, 0.3012], ["Si", 0.375, 0.375, 0.3012], ["Si", 0.125, 0.625, 0.3012], ["Si", 0.375, 0.875, 0.3012], ["Si", 0.625, 0.125, 0.3012], ["Si", 0.875, 0.375, 0.3012], ["Si", 0.625, 0.625, 0.3012], ["Si", 0.875, 0.875, 0.3012], ["Si", 0.0, 0.0, 0.2581], ["Si", 0.25, 0.25, 0.2581], ["Si", 0.0, 0.5, 0.2581], ["Si", 0.25, 0.75, 0.2581], ["Si", 0.5, 0.0, 0.2581], ["Si", 0.75, 0.25, 0.2581], ["Si", 0.5, 0.5, 0.2581], ["Si", 0.75, 0.75, 0.2581], ["Si", 0.125, 0.375, 0.2151], ["Si", 0.375, 0.125, 0.2151], ["Si", 0.125, 0.875, 0.2151], ["Si", 0.375, 0.625, 0.2151], ["Si", 0.625, 0.375, 0.2151], ["Si", 0.875, 0.125, 0.2151], ["Si", 0.625, 0.875, 0.2151], ["Si", 0.875, 0.625, 0.2151], ["Si", 0.0, 0.25, 0.1721], ["Si", 0.25, 0.0, 0.1721], ["Si", 0.0, 0.75, 0.1721], ["Si", 0.25, 0.5, 0.1721], ["Si", 0.5, 0.25, 0.1721], ["Si", 0.75, 0.0, 0.1721], ["Si", 0.5, 0.75, 0.1721], ["Si", 0.75, 0.5, 0.1721], ["Si", 0.125, 0.125, 0.1291], ["Si", 0.375, 0.375, 0.1291], ["Si", 0.125, 0.625, 0.1291], ["Si", 0.375, 0.875, 0.1291], ["Si", 0.625, 0.125, 0.1291], ["Si", 0.875, 0.375, 0.1291], ["Si", 0.625, 0.625, 0.1291], ["Si", 0.875, 0.875, 0.1291], ["Si", 0.998, 0.0028, 0.0869], ["Si", 0.2486, 0.2518, 0.0866], ["Si", 0.9967, 0.5034, 0.084], ["Si", 0.2479, 0.7514, 0.0849], ["Si", 0.4974, 0.0026, 0.0843], ["Si", 0.7459, 0.2543, 0.0851], ["Si", 0.4958, 0.5036, 0.0873], ["Si", 0.7473, 0.7525, 0.0846], ["Si", 0.1265, 0.3763, 0.043], ["Si", 0.3717, 0.1318, 0.0413], ["Si", 0.1229, 0.8813, 0.0429], ["Si", 0.3707, 0.6218, 0.0426], ["Si", 0.6176, 0.3834, 0.0431], ["Si", 0.8746, 0.1295, 0.0438], ["Si", 0.619, 0.8758, 0.0402], ["Si", 0.8718, 0.6307, 0.039], ["Si", 0.016, 0.238, 0.0009], ["Si", 0.2237, 0.0263, 0.9996], ["Si", 0.9815, 0.7834, 0.9983], ["Si", 0.2629, 0.4829, 0.998], ["Si", 0.4754, 0.2813, 0.9992], ["Si", 0.7687, 0.9887, 0.0012], ["Si", 0.5036, 0.7301, 0.9981], ["Si", 0.7139, 0.5285, 0.999], ["O", 0.4154, 0.3555, 0.8159], ["La", 0.5299, 0.9616, 0.8282], ["La", 0.0099, 0.7785, 0.4984], ["La", 0.5004, 0.9976, 0.9397], ["La", 0.2686, 0.5081, 0.5118], ["O", 0.089, 0.7167, 0.7821], ["O", 0.4045, 0.55, 0.8826], ["O", 0.8798, 0.3755, 0.4488], ["O", 0.1487, 0.4112, 0.7835], ["O", 0.1967, 0.5436, 0.958], ["O", 0.4084, 0.648, 0.5412], ["O", 0.6573, 0.6438, 0.6076], ["O", 0.6974, 0.452, 0.5398], ["O", 0.7235, 0.0435, 0.9559], ["O", 0.4346, 0.2313, 0.7264], ["La", 0.7171, 0.1697, 0.6463], ["O", 0.8276, 0.6776, 0.8904], ["O", 0.0286, 0.5435, 0.4782], ["La", 0.9328, 0.8562, 0.6033], ["O", 0.6211, 0.8832, 0.8908], ["O", 0.1143, 0.1277, 0.9852], ["O", 0.4259, 0.0133, 0.6431], ["O", 0.8929, 0.8829, 0.4354], ["La", 0.7624, 0.8852, 0.7342], ["La", 0.3728, 0.8596, 0.5226], ["O", 0.3779, 0.3766, 0.4468], ["O", 0.9221, 0.9661, 0.5352], ["O", 0.4031, 0.3764, 0.5555], ["O", 0.8374, 0.7904, 0.6673], ["La", 0.4062, 0.3242, 0.893], ["La", 0.6436, 0.6589, 0.5285], ["O", 0.1315, 0.4937, 0.5642], ["O", 0.8986, 0.1058, 0.883], ["La", 0.0541, 0.7607, 0.7127], ["O", 0.5199, 0.0193, 0.4799], ["O", 0.3231, 0.7742, 0.8413], ["La", 0.4147, 0.1915, 0.6008], ["O", 0.8805, 0.3082, 0.7921], ["La", 0.9703, 0.5376, 0.9314], ["O", 0.5797, 0.708, 0.6935], ["La", 0.1203, 0.0862, 0.9021], ["O", 0.3512, 0.5083, 0.6695], ["La", 0.3012, 0.5663, 0.814], ["O", 0.6487, 0.0142, 0.6892], ["O", 0.9784, 0.9661, 0.7366], ["Sc", 0.6051, 0.641, 0.7596], ["La", 0.1195, 0.5218, 0.6367], ["O", 0.8887, 0.6878, 0.5496], ["La", 0.4725, 0.5357, 0.6058], ["O", 0.3046, 0.0497, 0.5605], ["La", 0.621, 0.5838, 0.8901], ["O", 0.7974, 0.6797, 0.7484], ["O", 0.9135, 0.4735, 0.6207], ["La", 0.8315, 0.8884, 0.9004], ["O", 0.3694, 0.381, 0.9812], ["O", 0.3511, 0.0199, 0.7838], ["O", 0.5345, 0.2281, 0.9558], ["O", 0.6131, 0.6334, 0.9818], ["La", 0.8966, 0.6647, 0.8187], ["O", 0.545, 0.3364, 0.6464], ["O", 0.7545, 0.4705, 0.954], ["O", 0.6203, 0.3648, 0.8768], ["La", 0.601, 0.8477, 0.6308], ["La", 0.2526, 0.8855, 0.6246], ["O", 0.7358, 0.2008, 0.4773], ["La", 0.8883, 0.0883, 0.8082], ["O", 0.0816, 0.9996, 0.4646], ["O", 0.5767, 0.8437, 0.7667], ["O", 0.0689, 0.0034, 0.6374], ["O", 0.8525, 0.8723, 0.8226], ["La", 0.7669, 0.2626, 0.9203], ["O", 0.034, 0.7451, 0.9525], ["La", 0.7776, 0.5846, 0.6723], ["O", 0.4203, 0.5947, 0.7521], ["La", 0.9122, 0.4789, 0.5499], ["O", 0.6592, 0.5751, 0.8176], ["O", 0.4384, 0.0928, 0.8813], ["O", 0.1138, 0.8884, 0.8784], ["O", 0.2272, 0.717, 0.473], ["La", 0.2757, 0.2259, 0.781], ["La", 0.7083, 0.0169, 0.5296], ["Sc", 0.3937, 0.6828, 0.6953], ["O", 0.1369, 0.2138, 0.7172], ["O", 0.7429, 0.7579, 0.4751], ["La", 0.6399, 0.3412, 0.8026], ["O", 0.0949, 0.5691, 0.8692], ["La", 0.5697, 0.3204, 0.5097], ["O", 0.1041, 0.1176, 0.8214], ["Sc", 0.0277, 0.0896, 0.692], ["O", 0.2083, 0.2416, 0.4819], ["O", 0.2708, 0.9818, 0.9534], ["Sc", 0.4795, 0.3934, 0.703], ["La", 0.991, 0.365, 0.7335], ["O", 0.1006, 0.7268, 0.6369], ["O", 0.671, 0.1175, 0.8038], ["O", 0.203, 0.2733, 0.886], ["La", 0.4462, 0.0085, 0.7183], ["O", 0.5966, 0.1764, 0.5664], ["O", 0.2765, 0.8302, 0.7028], ["La", 0.1133, 0.0777, 0.5296], ["O", 0.5363, 0.5291, 0.4728], ["O", 0.9989, 0.5547, 0.6987], ["La", 0.1795, 0.8984, 0.8091], ["O", 0.8869, 0.2046, 0.6865], ["O", 0.8709, 0.8836, 0.985], ["La", 0.046, 0.3572, 0.8464], ["O", 0.8781, 0.4084, 0.8824], ["O", 0.5739, 0.8596, 0.5531], ["O", 0.6355, 0.4582, 0.7304], ["O", 0.1531, 0.8608, 0.5475], ["O", 0.9631, 0.2985, 0.9582], ["O", 0.7562, 0.9957, 0.6049], ["La", 0.2438, 0.7253, 0.9099], ["O", 0.3784, 0.8695, 0.4421], ["O", 0.4362, 0.7803, 0.9561], ["O", 0.4048, 0.735, 0.6299]]}, "structure_after_r2scan": {"lattice_angstrom": [[10.88, 0.0, 0.0], [0.0, 10.88, 0.0], [0.0, 0.0, 31.609]], "sites_fractional": [["Si", 0.0059, 0.9778, 0.4216], ["Si", 0.2614, 0.2707, 0.4347], ["Si", 0.9798, 0.482, 0.434], ["Si", 0.2749, 0.7614, 0.4264], ["Si", 0.4795, 0.982, 0.4319], ["Si", 0.787, 0.2592, 0.4337], ["Si", 0.4844, 0.4761, 0.4276], ["Si", 0.7737, 0.7877, 0.4277], ["Si", 0.1256, 0.3803, 0.3898], ["Si", 0.3694, 0.126, 0.3911], ["Si", 0.1347, 0.8624, 0.3808], ["Si", 0.3823, 0.6204, 0.3853], ["Si", 0.6317, 0.3625, 0.3899], ["Si", 0.8886, 0.1282, 0.3868], ["Si", 0.625, 0.8852, 0.3869], ["Si", 0.8709, 0.6239, 0.3902], ["Si", 0.0066, 0.2555, 0.3439], ["Si", 0.2535, 0.0031, 0.3435], ["Si", 0.9963, 0.7416, 0.3433], ["Si", 0.2488, 0.5007, 0.3441], ["Si", 0.4993, 0.2457, 0.3458], ["Si", 0.7539, 0.0065, 0.3443], ["Si", 0.5051, 0.7524, 0.3439], ["Si", 0.7475, 0.4981, 0.3458], ["Si", 0.125, 0.125, 0.3012], ["Si", 0.375, 0.375, 0.3012], ["Si", 0.125, 0.625, 0.3012], ["Si", 0.375, 0.875, 0.3012], ["Si", 0.625, 0.125, 0.3012], ["Si", 0.875, 0.375, 0.3012], ["Si", 0.625, 0.625, 0.3012], ["Si", 0.875, 0.875, 0.3012], ["Si", 0.0, 0.0, 0.2581], ["Si", 0.25, 0.25, 0.2581], ["Si", 0.0, 0.5, 0.2581], ["Si", 0.25, 0.75, 0.2581], ["Si", 0.5, 0.0, 0.2581], ["Si", 0.75, 0.25, 0.2581], ["Si", 0.5, 0.5, 0.2581], ["Si", 0.75, 0.75, 0.2581], ["Si", 0.125, 0.375, 0.2151], ["Si", 0.375, 0.125, 0.2151], ["Si", 0.125, 0.875, 0.2151], ["Si", 0.375, 0.625, 0.2151], ["Si", 0.625, 0.375, 0.2151], ["Si", 0.875, 0.125, 0.2151], ["Si", 0.625, 0.875, 0.2151], ["Si", 0.875, 0.625, 0.2151], ["Si", 0.0, 0.25, 0.1721], ["Si", 0.25, 0.0, 0.1721], ["Si", 0.0, 0.75, 0.1721], ["Si", 0.25, 0.5, 0.1721], ["Si", 0.5, 0.25, 0.1721], ["Si", 0.75, 0.0, 0.1721], ["Si", 0.5, 0.75, 0.1721], ["Si", 0.75, 0.5, 0.1721], ["Si", 0.125, 0.125, 0.1291], ["Si", 0.375, 0.375, 0.1291], ["Si", 0.125, 0.625, 0.1291], ["Si", 0.375, 0.875, 0.1291], ["Si", 0.625, 0.125, 0.1291], ["Si", 0.875, 0.375, 0.1291], ["Si", 0.625, 0.625, 0.1291], ["Si", 0.875, 0.875, 0.1291], ["Si", 0.9983, 0.0022, 0.0872], ["Si", 0.249, 0.251, 0.0871], ["Si", 0.9975, 0.502, 0.0846], ["Si", 0.2486, 0.7505, 0.0854], ["Si", 0.4981, 0.0014, 0.0848], ["Si", 0.7471, 0.2528, 0.0857], ["Si", 0.4963, 0.5024, 0.0874], ["Si", 0.7478, 0.7511, 0.0851], ["Si", 0.1264, 0.3746, 0.0438], ["Si", 0.3713, 0.129, 0.0423], ["Si", 0.1224, 0.8786, 0.0439], ["Si", 0.3698, 0.6203, 0.0432], ["Si", 0.6176, 0.3786, 0.044], ["Si", 0.8753, 0.1289, 0.0441], ["Si", 0.6191, 0.8738, 0.041], ["Si", 0.8716, 0.6271, 0.04], ["Si", 0.0178, 0.236, 0.0014], ["Si", 0.2228, 0.0234, 0.0011], ["Si", 0.981, 0.7791, 0.9998], ["Si", 0.2639, 0.4793, 0.999], ["Si", 0.4754, 0.2767, 0.0001], ["Si", 0.7696, 0.9863, 0.0026], ["Si", 0.5051, 0.7261, 0.9992], ["Si", 0.7145, 0.5229, 0.0004], ["O", 0.4133, 0.3448, 0.8163], ["La", 0.5269, 0.9496, 0.8288], ["La", 0.0117, 0.7728, 0.4984], ["La", 0.4998, 0.9917, 0.9399], ["La", 0.2666, 0.4956, 0.5117], ["O", 0.0908, 0.7013, 0.7819], ["O", 0.4071, 0.5392, 0.8837], ["O", 0.8803, 0.373, 0.4481], ["O", 0.1433, 0.3976, 0.7846], ["O", 0.1971, 0.5386, 0.9589], ["O", 0.4029, 0.637, 0.5417], ["O", 0.6539, 0.6295, 0.6074], ["O", 0.6981, 0.4425, 0.5381], ["O", 0.7237, 0.0402, 0.9574], ["O", 0.4357, 0.2168, 0.7273], ["La", 0.7158, 0.154, 0.6458], ["O", 0.8274, 0.6712, 0.8912], ["O", 0.0299, 0.538, 0.4785], ["La", 0.9325, 0.8442, 0.6033], ["O", 0.6235, 0.8836, 0.8913], ["O", 0.1156, 0.1256, 0.9859], ["O", 0.4231, 0.0012, 0.6423], ["O", 0.8935, 0.8816, 0.4358], ["La", 0.7603, 0.8713, 0.7342], ["La", 0.3692, 0.8479, 0.5227], ["O", 0.3757, 0.3745, 0.4456], ["O", 0.9255, 0.9639, 0.5357], ["O", 0.4054, 0.3636, 0.5542], ["O", 0.8352, 0.7761, 0.6668], ["La", 0.406, 0.3152, 0.893], ["La", 0.6411, 0.6485, 0.5276], ["O", 0.1311, 0.467, 0.5647], ["O", 0.9027, 0.1011, 0.8838], ["La", 0.0523, 0.7463, 0.7127], ["O", 0.5198, 0.0199, 0.4791], ["O", 0.3237, 0.7609, 0.8414], ["La", 0.4188, 0.1766, 0.5979], ["O", 0.8751, 0.296, 0.7923], ["La", 0.9707, 0.5326, 0.9313], ["O", 0.5797, 0.6971, 0.6946], ["La", 0.1316, 0.0767, 0.901], ["O", 0.3542, 0.4923, 0.6701], ["La", 0.3003, 0.5531, 0.8139], ["O", 0.6455, 0.999, 0.689], ["O", 0.9758, 0.9514, 0.7381], ["Sc", 0.6065, 0.6278, 0.7603], ["La", 0.1176, 0.5073, 0.6365], ["O", 0.8871, 0.6788, 0.5483], ["La", 0.471, 0.5207, 0.6056], ["O", 0.3009, 0.0377, 0.5595], ["La", 0.6271, 0.5676, 0.8893], ["O", 0.8001, 0.6661, 0.7488], ["O", 0.9114, 0.4592, 0.6201], ["La", 0.8341, 0.8814, 0.9011], ["O", 0.3699, 0.377, 0.983], ["O", 0.3495, 0.006, 0.7837], ["O", 0.5329, 0.2218, 0.9568], ["O", 0.6138, 0.6279, 0.9843], ["La", 0.8998, 0.6519, 0.8197], ["O", 0.547, 0.3193, 0.6457], ["O", 0.7543, 0.4639, 0.9556], ["O", 0.6204, 0.3477, 0.8766], ["La", 0.5992, 0.8332, 0.6305], ["La", 0.2515, 0.8707, 0.6247], ["O", 0.7427, 0.1932, 0.477], ["La", 0.8894, 0.075, 0.8087], ["O", 0.0862, 0.9926, 0.4645], ["O", 0.5811, 0.8257, 0.7698], ["O", 0.0679, 0.9845, 0.6401], ["O", 0.8616, 0.8611, 0.8247], ["La", 0.7688, 0.2542, 0.9212], ["O", 0.0319, 0.7393, 0.9541], ["La", 0.7764, 0.5704, 0.6722], ["O", 0.4214, 0.5846, 0.7533], ["La", 0.9108, 0.4688, 0.5493], ["O", 0.6627, 0.5588, 0.8175], ["O", 0.4231, 0.0786, 0.8824], ["O", 0.1192, 0.8778, 0.8796], ["O", 0.2273, 0.712, 0.4722], ["La", 0.2739, 0.2131, 0.7817], ["La", 0.7081, 0.0015, 0.5278], ["Sc", 0.394, 0.6682, 0.6958], ["O", 0.1331, 0.1976, 0.7193], ["O", 0.734, 0.7701, 0.4765], ["La", 0.6393, 0.3252, 0.8017], ["O", 0.092, 0.5599, 0.869], ["La", 0.5718, 0.3089, 0.508], ["O", 0.1059, 0.1041, 0.822], ["Sc", 0.0254, 0.074, 0.6935], ["O", 0.2045, 0.2429, 0.4808], ["O", 0.2724, 0.9751, 0.956], ["Sc", 0.4816, 0.3761, 0.702], ["La", 0.9878, 0.3508, 0.734], ["O", 0.0997, 0.7114, 0.6368], ["O", 0.6698, 0.1025, 0.8038], ["O", 0.2019, 0.2691, 0.8858], ["La", 0.4434, 0.9961, 0.7178], ["O", 0.6007, 0.1646, 0.5638], ["O", 0.2772, 0.8161, 0.7032], ["La", 0.1122, 0.0742, 0.5294], ["O", 0.5349, 0.5242, 0.4726], ["O", 0.9983, 0.5397, 0.6985], ["La", 0.178, 0.8839, 0.8092], ["O", 0.8856, 0.1889, 0.6866], ["O", 0.8718, 0.8809, 0.9873], ["La", 0.04, 0.346, 0.8472], ["O", 0.8719, 0.4062, 0.8823], ["O", 0.5689, 0.8482, 0.5523], ["O", 0.6364, 0.445, 0.7291], ["O", 0.1503, 0.8471, 0.5483], ["O", 0.9637, 0.2985, 0.9593], ["O", 0.7543, 0.9808, 0.6041], ["La", 0.2491, 0.7159, 0.9099], ["O", 0.3777, 0.8677, 0.4417], ["O", 0.4387, 0.7743, 0.9568], ["O", 0.403, 0.7202, 0.631]]}, "definitions": "The barrier for holes is the channel's valence edge less the insulator's, and that for electrons is the insulator's conduction edge less the channel's. By our own rule, the glass's valence edge passes over one filled level for every 20 anions, which in oxides usually puts it 0.2 to 0.7 eV under the highest, and with nitrogen can put it further. Its conduction edge passes over up to as many empty levels that are spread over fewer than ten atoms.", "run_times": ["r²SCAN and HSE06 on the channel's crystal in our DFT code (8 atoms): 26 s on 16 vCPUs (Intel Xeon).", "melt, quench and vibrations of the glass with PET-MAD, 6 runs (95 atoms): 1,626 to 1,825 s each on 4 vCPUs (AMD EPYC).", "r²SCAN relaxation of the glass in our DFT code, 6 runs (95 atoms): 167 to 710 s each on 16 vCPUs (AMD EPYC, Intel Xeon).", "levels of the glass in our DFT code, once with HSE06 and twice with dielectric-dependent PBE0, 6 runs (95 atoms): 281 to 521 s each on 16 vCPUs (AMD EPYC).", "melt and quench of the insulator on the channel with PET-MAD, 10 runs (204 atoms): 516 to 939 s each on 16 vCPUs (AMD EPYC, Intel Xeon).", "r²SCAN relaxation of the stack in our DFT code, 10 runs (204 atoms): 164 to 266 s each on 16 vCPUs (AMD EPYC, Intel Xeon)."]}